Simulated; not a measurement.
{"formula": "Ta5Nb7", "space_group": "Cmmm", "property": "relaxed structure and formation energy", "method": {"name": "r²SCAN", "program": "dft", "known_error": "On alloys and other crystals with few anions or none in our tests, it missed measured formation enthalpies by 0.05 eV per atom and volumes by 1.5% on average. Its competing phases and elements may have used any of our builds. Put on one zero, their energies agreed within 0.13 meV per atom in nine of ten, but about one magnetic run in fifty ended in another state."}, "notes": ["A learned potential took the relaxation's first steps, and DFT finished it. No distortion of lower symmetry was looked for, except any that an order of spins or orbitals brings, so the crystal may be unstable against one.", "The values with spin–orbit coupling rest on a further run, with no atom moved. All the others leave it out.", "The hull is built from a list of measured and predicted phases of these elements, in the same method. Most of those were relaxed by a learned potential and then loosely by DFT, which in a few left the potential's cell as it was.", "In our tests the cohesive energies of 22 transition metals missed by 0.4 eV per atom on average, and a compound carries its elements' errors in proportion.", "The states at the Fermi level are averaged over about 0.1 eV.", "A label such as Ta1 counts that element's sites, in the structure's order.", "The formation energy is relative to bcc Ta and bcc Nb.", "Our list of phases has no other structure of this formula, so none was compared."], "values": {"formation_energy_eV_per_atom": -0.002, "energy_above_hull_meV_per_atom": 3, "cohesive_energy_eV_per_atom": 7.07, "band_gap_eV": 0.0, "states_at_fermi_level_per_eV_per_atom": 1.35, "unenhanced_sommerfeld_coefficient_mJ_per_K2_per_mol_of_atoms": 3.18, "density_g_per_cm3": 11.94, "volume_Å3_per_atom": 18.02, "magnetic_order": "none", "formation_energy_with_spin_orbit_eV_per_atom": -0.004, "band_gap_with_spin_orbit_eV": 0.0, "states_at_fermi_level_with_spin_orbit_per_eV_per_atom": 1.35, "dimensions_of_bonding": 3, "is_polar": false, "nearest_neighbours_Å": {"Nb–Nb": 2.85, "Ta–Nb": 2.85}, "neighbours": {"Ta1": "10 Nb (8 at 2.87 and 2 at 3.31 Å) and 4 Ta (2 at 3.27 and 2 at 3.30 Å)", "Ta2": "6 Nb (4 at 2.86 and 2 at 3.30 Å) and 8 Ta (4 at 2.88, 2 at 3.30 and 2 at 3.31 Å)", "Ta3": "7 Nb (4 at 2.85, 2 at 3.31 and 1 at 3.33 Å) and 7 Ta (4 at 2.88, 1 at 3.27 and 2 at 3.30 Å)", "Nb1": "12 Nb (8 at 2.85, 2 at 3.30 and 2 at 3.31 Å) and 2 Ta at 3.31 Å", "Nb2": "7 Nb (4 at 2.86, 2 at 3.30 and 1 at 3.31 Å) and 7 Ta (4 at 2.86, 2 at 3.31 and 1 at 3.33 Å)", "Nb3": "5 Ta (2 at 2.85, 2 at 2.87 and 1 at 3.30 Å) and 9 Nb (4 at 2.85 to 2.86 and 5 at 3.28 to 3.33 Å)"}, "lowest_mixture_of_other_formulas": [{"formula": "Ta2Nb3", "space_group": "C2/m", "share_of_atoms": 0.972, "formation_energy_eV_per_atom": -0.005, "structure_is_by_analogy": true}, {"formula": "Ta", "space_group": "P-42_1m", "share_of_atoms": 0.028, "formation_energy_eV_per_atom": -0.01, "lies_below_the_elements_reference": true, "structure_is_from": "the Materials Project"}], "energy_above_that_mixture_meV_per_atom": 3}, "structure": {"cell": {"a": 6.61, "b": 19.824, "c": 3.301}, "sites": [["Ta", "2a", 0, 0, 0], ["Ta", "4f", 0.25, 0.25, 0.5], ["Ta", "4i", 0, 0.165, 0], ["Nb", "2b", 0.5, 0, 0], ["Nb", "4i", 0, 0.333, 0], ["Nb", "8q", 0.248, 0.4165, 0.5]], "relaxed_in": "r²SCAN", "before_relaxation": {"source": "a calculated one from the Alexandria database", "space_group": "Cmmm", "cell": {"a": 6.608, "b": 20.021, "c": 3.307}, "sites": [["Ta", "2a", 0, 0, 0], ["Ta", "4f", 0.25, 0.25, 0.5], ["Ta", "4i", 0, 0.1653, 0], ["Nb", "2b", 0.5, 0, 0], ["Nb", "4i", 0, 0.333, 0], ["Nb", "8q", 0.2487, 0.4166, 0.5]]}}, "notes_on_the_results": {"notes": ["The relaxed crystal is itself among the listed phases, one from Alexandria.", "No lower state came from starting with parallel or opposed spins."]}, "run_times": {"relaxation_and_ground_state": ["The learned potential PET-MAD, first guess at the structure, which DFT may not use (12 atoms): 11 s on 4 vCPUs (Intel Xeon).", "r²SCAN single point, 17 runs (12 atoms): from 14 s (144 k-points, light settings) to 31 s (144 k-points, spin-polarised, light settings) on 4 vCPUs (AMD EPYC), summing to 6.5 min.", "r²SCAN single point, 4 runs: from 10 s (12 atoms, 144 k-points, spin-polarised, light settings) to 29 s (24 atoms, 72 k-points, spin-polarised, light settings) on 16 vCPUs (AMD EPYC), summing to 64 s.", "r²SCAN relaxation, 2 runs (12 atoms): 12 s (168 k-points, 6 steps) and 19 s (440 k-points, 4 steps) on 16 vCPUs (AMD EPYC).", "r²SCAN single point with band energies (12 atoms, 192 k-points, bands at 196 k-points): 14 s on 16 vCPUs (AMD EPYC).", "r²SCAN single point with density of states (12 atoms, 72 k-points, 576-point k-mesh for the density of states): 10 s on 16 vCPUs (AMD EPYC).", "r²SCAN+SOC single point with density of states (12 atoms, 72 k-points, 576-point k-mesh for the density of states): 30 s on 16 vCPUs (AMD EPYC).", "Together these used 66 vCPU-minutes."]}}